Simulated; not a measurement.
{"formula": "WS2", "space_group": "P6_3/mmc", "property": "a dopant's or impurity's charge states, levels and formation energy", "of": {"defect": "N on S's site"}, "series": ["Guests on S's site in WS2 (P6_3/mmc)", "N on S's site in different crystals"], "results": {"r²SCAN+rVV10": {"method": {"name": "r²SCAN+rVV10 supercell at one k-point, searched from several starting structures in PBEsol, corrected for its size, and set against HSE06's band edges, with the energies of the states that are stable or nearly so from a larger supercell of 114 atoms at four k-points", "program": "VASP 6.6.1 for the supercells and the alignment of the band edges, and our DFT code for the host's permittivities, gap in HSE06 and competing phases, with our own scripts for the search, the relaxations and the size correction", "known_error": "As it's run here, 23 levels of single acceptors were 0.20 eV from measured ones on average, or 48% of their mean depth, and mostly too deep. It gave no value for 1 more, which may be the harder ones. The tests of the method as it's run here weren't blind: the calculation, and our rules for which values count, were refined after results on those cases had been seen, though nothing was fitted to them. With earlier builds and no larger supercell, a blind test missed our pass mark on 15 acceptors, whose depths were 0.20 eV from measured ones on average (75% of the mean depth), and mostly too large. Formation energies were checked only for 8 interstitial 3d metals in Si, and were 0.43 eV (16%) from measured ones on average, and mostly too low.", "formation_energies": "They are VASP's, all raised by 0.05 eV, which is our DFT code's difference from it on single points at a charge of −1, each with its own elements. That is because VASP's PAW files here are lighter."}, "values": {"host_band_gap_in_HSE06_eV": 1.58, "stable_charges": [0, -1], "transition_levels": [{"charges": "0/-1", "above_valence_band_eV": 0.12, "below_conduction_band_eV": 1.46, "kind": "probably a shallow acceptor"}], "formation_energy_with_fermi_level_at_valence_band_top_eV": {"0": 1.52, "-1": 1.64}, "formation_energy_with_fermi_level_in_mid_gap_eV": 0.85, "growth_for_these_energies": {"favours_the_defect": "most", "chemical_potentials_from_elements_at_0_K_eV": {"N": -1.03, "S": -1.36}, "in_equilibrium_with": ["N₂ gas at 1000 K and 1 bar", "solid WN from OQMD"]}, "unpaired_electrons": {"0": 1, "-1": 0}}, "bader_charges": {"method": "Bader's partition of r²SCAN+rVV10's density in our DFT code, on VASP's structures and spins, in units of e. They are usually much smaller than formal charges.", "by_the_cell's_charge": {"0": {"guest": -1.25, "atom_that_it_replaces": -0.73, "nearest_neighbours": [{"element": "W", "count": 3, "mean_charge": 1.63, "in_the_perfect_crystal": 1.46}]}, "−1": {"guest": -1.29, "atom_that_it_replaces": -0.73, "nearest_neighbours": [{"element": "W", "count": 3, "mean_charge": 1.6, "in_the_perfect_crystal": 1.46}]}}}, "second_code": {"method": "Our DFT code repeated the stable states in r²SCAN+rVV10 as single points on VASP's structures and spins, with its own PAW files and its own energies of the elements. It then searched each for a lower electronic state, with the spin free and the atoms held. The structures, the band edges, any change in a larger supercell and any hydrogen-like estimate are taken from the first calculation, so those aren't checked.", "levels_above_valence_band": {"(0/−1)": {"VASP_eV": 0.12, "dft_eV": 0.11, "difference_as_percent_of_the_gap": -0.6}}, "formation_energy_from_the_elements_in_mid_gap": {"VASP_eV": 1.12, "dft_eV": 1.18, "difference_as_percent": 4.8}, "search_by_charge": {"0": "It found no state more than 0.05 eV lower.", "−1": "It found no state more than 0.05 eV lower."}}}, "HSE06": {"method": {"name": "HSE06 supercell at one k-point, with the atoms relaxed from where r²SCAN+rVV10 left them after a search in PBEsol, and corrected for its size, with r²SCAN+rVV10's changes of energy in a larger supercell of 114 atoms at four k-points", "program": "Our DFT code, after the semilocal runs in VASP 6.6.1, with our own scripts for the search, the relaxations and the size correction", "known_error": "As it's run here, 22 levels of single acceptors were 0.12 eV from measured ones on average, or 29% of their mean depth. It gave no value for 2 more, which may be the harder ones. The tests of the method as it's run here weren't blind: the calculation, and our rules for which values count, were refined after results on those cases had been seen, though nothing was fitted to them."}, "values": {"host_band_gap_eV": 1.59, "stable_charges": [0, -1], "transition_levels": [{"charges": "0/-1", "above_valence_band_eV": 0.24, "below_conduction_band_eV": 1.35, "doubt": "Its hole may be widely spread, which in so small a cell makes it too deep"}]}}, "DD-RSH-CAM": {"method": {"name": "DD-RSH-CAM supercell at one k-point, with the atoms relaxed from where r²SCAN+rVV10 left them after a search in PBEsol, and corrected for its size, with r²SCAN+rVV10's changes of energy in a larger supercell of 114 atoms at four k-points", "program": "Our DFT code, after the semilocal runs in VASP 6.6.1, with our own scripts for the search, the relaxations and the size correction", "known_error": "As it's run here, 20 levels of single acceptors were 0.53 eV from measured ones on average, or 122% of their mean depth, and mostly too deep. We count that as a miss. It gave no value for 4 more, which may be the harder ones. The tests of the method as it's run here weren't blind: the calculation, and our rules for which values count, were refined after results on those cases had been seen, though nothing was fitted to them."}, "values": {"host_band_gap_eV": 1.62, "stable_charges": [0, -1], "transition_levels": [{"charges": "0/-1", "above_valence_band_eV": 0.31, "below_conduction_band_eV": 1.31, "doubt": "Its hole may be widely spread, which in so small a cell makes it too deep"}]}}}, "agreement": "The functionals r²SCAN+rVV10, HSE06 and DD-RSH-CAM agree that this defect can turn negative (an acceptor level), and that it is stable at a charge of 0 and −1. A level counts here however deep it is, and needn't dope the crystal. The one level that can be compared is (0/−1): r²SCAN+rVV10, HSE06 and DD-RSH-CAM put it 8%, 15% and 19% of the way up their gaps, and differ by 11% of the gap. These results aren't independent: the hybrids start from r²SCAN+rVV10's structures and spins, or from each other's, and try no other charge, and r²SCAN+rVV10 takes HSE06's band edges.", "formation_energy_from_the_elements_in_mid_gap": {"about": "The guest comes from its element at 0 K, and any atom that it replaces returns to its own, so no compound limits their chemical potentials. The Fermi level is in the middle of HSE06's gap, and each method has its own lowest charge there. The elements have r²SCAN's structures and magnetic orders in each method, but for weak moments and moves worth under 0.05 eV, and any change that r²SCAN found in a larger supercell is added in each. Unless it's noted otherwise, the r²SCAN and rev-vdW-DF2 values are VASP's, shifted by our DFT code's difference from it on single points in r²SCAN. The HSE06 value comes from the same code and supercells as its levels, with no dispersion forces. The rev-vdW-DF2 value comes from single points in VASP on r²SCAN's structures and spins, at each charge within 0.5 eV of the lowest in r²SCAN. HSE06's and rev-vdW-DF2's formation energies haven't been checked against measurements.", "r²SCAN+rVV10": {"program": "VASP, shifted towards our DFT code", "charge": -1, "energy_eV": 1.18}, "HSE06": {"program": "our DFT code", "charge": -1, "energy_eV": 1.35, "by_charge_with_fermi_level_at_valence_band_top_eV": {"0": 1.9, "−1": 2.14}}, "rev-vdW-DF2": {"program": "VASP, shifted towards our DFT code", "charge": -1, "energy_eV": 1.17}, "agreement": {"on_the_sign": "they agree", "spread_eV": 0.18, "spread_as_percent_of_the_mean_size": 15}}, "explaining_quantities": {"about": "These are for the first supercell, and the charges that came out stable, except those whose energy is only an estimate. Each functional relaxes from the last one's structure, and stops once it's predicted to gain under 8 meV more (16 in r²SCAN, after its first step), so distances may be a few hundredths of an Å off its own minimum, or still the last one's. One k-point can split bonds that should be equal, by as much as 6% for a soft centre in a narrow gap, and so a splitting of that size doesn't show a real distortion. A guest's move off its site may be false too. Orbitals are Kohn–Sham ones at the supercell's one k-point, which misses the band edges, and count from that functional's own valence-band top with no correction for the cell's charge, so they aren't transition levels. The nearest atoms needn't all be bonded.", "host_band_edges_on_r²SCAN+rVV10's_structure_with_the_mean_potentials_aligned": {"r²SCAN+rVV10": {"valence_band_top_eV": 0.0, "conduction_band_bottom_eV": 1.15}, "HSE06": {"valence_band_top_eV": -0.25, "conduction_band_bottom_eV": 1.33}}, "host_static_permittivity_in_r²SCAN_principal_values": [5.4, 13.3, 13.3], "r²SCAN+rVV10": {"moments_and_shares": "within VASP's atomic spheres", "nearest_atoms_of_the_replaced_atom_Å": {"W": [2.4, 2.41, 2.41]}, "by_charge": {"0": {"no_atom_moved_in_this_functional": true, "nearest_atoms_Å": {"W": [2.01, 2.02, 2.03]}, "guest_off_its_site_Å": 0.52, "largest_move_of_a_host_atom_Å": 0.12, "the_cell's_moment_μB": 1, "moment_on_the_guest_μB": 0.14, "highest_filled_orbital": {"eV": -0.13, "percent_on_the_guest": 7}, "lowest_empty_orbital": {"eV": 0.09, "percent_on_the_guest": 11}}, "-1": {"no_atom_moved_in_this_functional": true, "nearest_atoms_Å": {"W": [2.03, 2.04, 2.04]}, "guest_off_its_site_Å": 0.49, "largest_move_of_a_host_atom_Å": 0.12, "the_cell's_moment_μB": 0, "highest_filled_orbital": {"eV": 0.27, "percent_on_the_guest": 11}, "lowest_empty_orbital": {"eV": 1.58, "percent_on_the_guest": 0}}}}, "HSE06": {"moments_and_shares": "Hirshfeld's and Voronoi's, in our DFT code", "nearest_atoms_of_the_replaced_atom_Å": {"W": [2.39, 2.4, 2.4]}, "by_charge": {"0": {"no_atom_moved_in_this_functional": true, "nearest_atoms_Å": {"W": [2.01, 2.02, 2.02]}, "guest_off_its_site_Å": 0.52, "largest_move_of_a_host_atom_Å": 0.12, "the_cell's_moment_μB": 1, "moment_on_the_guest_μB": 0.19, "highest_filled_orbital": {"eV": -0.23, "percent_on_the_guest": 7}, "lowest_empty_orbital": {"eV": 0.39, "percent_on_the_guest": 14}}, "-1": {"no_atom_moved_in_this_functional": true, "nearest_atoms_Å": {"W": [2.03, 2.03, 2.03]}, "guest_off_its_site_Å": 0.49, "largest_move_of_a_host_atom_Å": 0.12, "the_cell's_moment_μB": 0, "highest_filled_orbital": {"eV": 0.23, "percent_on_the_guest": 12}, "lowest_empty_orbital": {"eV": 2.03, "percent_on_the_guest": 0}}}}, "DD-RSH-CAM": {"moments_and_shares": "Hirshfeld's and Voronoi's, in our DFT code", "nearest_atoms_of_the_replaced_atom_Å": {"W": [2.39, 2.4, 2.4]}, "by_charge": {"0": {"nearest_atoms_Å": {"W": [2.0, 2.01, 2.02]}, "guest_off_its_site_Å": 0.53, "largest_move_of_a_host_atom_Å": 0.13, "the_cell's_moment_μB": 1, "moment_on_the_guest_μB": 0.21, "highest_filled_orbital": {"eV": -0.22, "percent_on_the_guest": 6}, "lowest_empty_orbital": {"eV": 0.5, "percent_on_the_guest": 14}}, "-1": {"nearest_atoms_Å": {"W": [2.02, 2.02, 2.03]}, "guest_off_its_site_Å": 0.5, "largest_move_of_a_host_atom_Å": 0.13, "the_cell's_moment_μB": 0, "highest_filled_orbital": {"eV": 0.23, "percent_on_the_guest": 12}, "lowest_empty_orbital": {"eV": 2.07, "percent_on_the_guest": 0}}}}}, "structure": {"host": {"relaxed_in": "r²SCAN+rVV10", "relaxed_by": "our DFT code", "cell": {"a": 3.17, "c": 12.494}, "sites": [["W", "2c", "1/3", "2/3", 0.25], ["S", "4f", "1/3", "2/3", 0.6249]], "starting_structure": "a measured one from the Crystallography Open Database"}, "defect_in_r²SCAN+rVV10": {"supercell_vectors_Å": [[9.511, 0.0, 0.0], [4.756, 8.237, 0.0], [0.0, 0.0, 12.494]], "the_16_nearest_atoms_from_the_guest_by_charge_Å": {"0": [["W", -1.5, -0.87, 1.02], ["W", 1.52, -0.86, 1.03], ["W", 0.01, 1.75, 1.03], ["S", 0.0, 0.0, 2.71], ["S", -1.56, 2.71, -0.54], ["S", 1.57, -2.71, -0.54], ["S", 1.56, 2.71, -0.54], ["S", 3.13, 0.0, -0.55], ["S", -1.57, -2.71, -0.55], ["S", -3.13, 0.0, -0.55], ["W", 0.01, -3.66, 1.0], ["W", -3.16, 1.84, 1.0], ["W", 3.18, 1.84, 1.0], ["S", -3.17, 0.0, 2.55], ["S", -1.58, -2.74, 2.55], ["S", -1.57, 2.74, 2.55]], "-1": [["W", -1.5, -0.86, 1.06], ["W", 1.51, -0.86, 1.06], ["W", 0.01, 1.74, 1.06], ["S", 0.0, 0.0, 2.74], ["S", -1.55, 2.71, -0.51], ["S", 1.57, -2.7, -0.51], ["S", -1.56, -2.71, -0.51], ["S", -3.13, 0.0, -0.52], ["S", 1.56, 2.72, -0.51], ["S", 3.13, 0.0, -0.52], ["W", 0.01, -3.65, 1.04], ["W", -3.16, 1.84, 1.04], ["W", 3.18, 1.84, 1.04], ["S", -1.57, -0.91, -3.62], ["S", 1.59, -0.91, -3.62], ["S", 0.01, 1.83, -3.62]]}}}, "notes": {"on all the methods": ["Charges from +1 to −1 were calculated, in a supercell of 54 atoms whose images lie 9.5 Å apart. There, at one mean-value k-point, away from Γ, VASP relaxed 17 defect structures with PBEsol, and then, with r²SCAN+rVV10, the best at each charge that the defect held. A relaxation stops, often at its first step in the second functional, once it is predicted to gain under 4 meV more in the first or 8 meV in the second (16 after its first step), and that gain is counted. One that runs out of steps may have up to 50 meV left. The size correction (after Kumagai and Oba) uses a static permittivity of 5.4 to 13.3 by axis. That correction takes the crystal as uniform, and served for the search's comparisons of sites, structures and spins in PBEsol and r²SCAN+rVV10, and for relaxation energies. For the formation energies and levels it was then replaced, in each functional and supercell, by a like correction for a Gaussian charge in a stack of dielectric slabs, one for each layer, with 0.8 Å of vacuum between them and the same overall permittivities. That includes a dipole across the nearest gap between layers, whose size was matched to the far atoms' potentials. None of the tests against measurements used the slabs. Of the structures in PBEsol, 8 began from random distortions, at charges of 0 and −1. Where PBEsol left other forms near the best there, the lowest few were relaxed in r²SCAN+rVV10 too. That stage found no clearly lower state that is counted.", "Each layer's mean position in its plane was held, since in a supercell one defect can make whole layers slide, as it couldn't in a large crystal.", "Only the nearest neighbours are listed, so longer bonds may be left out.", "Every value leaves out spin–orbit coupling, which in r²SCAN+rVV10 narrows the host's gap by 0.05 eV (4%).", "The host was relaxed with its symmetry kept. On a coarser k-mesh that both codes took, VASP's gap with the supercell's PAW files differs from our DFT code's in HSE06 by +0.033 eV (+2.1%), and in DD-RSH-CAM by +0.042 eV (+2.6%). The conduction-band bottom is set by our DFT code's gap, so depths below it from VASP's cells would change by as much against VASP's own.", "DD-RSH-CAM's share of exact exchange comes from the electronic permittivity in r²SCAN, and wasn't made self-consistent. Fitted to the screening in the random-phase approximation on r²SCAN's bands, its inverse range is 1.40 Å⁻¹.", "The search can still miss a lower structure. In 91 settled defects of a random sample, twelve further random starting structures at each charge that they held lowered the least energy at some Fermi level by over 0.1 eV in 11, in r²SCAN's first supercell. The median of those falls was 0.4 eV (17% of the gap), and the largest 1.9 eV. Counting unstable charges too, 27 of 424 states fell by over 0.1 eV. This record's values include no such further random structures.", "To scale any error here, 0.1 eV is 6.3% of this crystal's gap in HSE06. The tests and other runs of ours that the methods' notes cite mostly used earlier builds of the programs."], "on r²SCAN+rVV10": ["Aligned by the mean electrostatic potential, HSE06's valence-band top lies 0.25 eV below r²SCAN+rVV10's, and its conduction-band bottom 0.19 eV above r²SCAN+rVV10's, whose gap is 1.15 eV with the supercell's settings. Unless it is said below, a deep level stays put while those edges move, so its depth changes by that edge's shift.", "With r²SCAN+rVV10, VASP also relaxed the states that are stable or nearly so in a larger supercell, of 114 atoms whose images lie 13.8 Å apart, and corrected them likewise. That changed their energies by +0.02 eV at 0 and −0.02 eV at −1. In that cell they and the perfect crystal were last relaxed with four k-points in place of one, which by itself changed their energies by up to 0.01 eV, except that a state with a trapped or a widely spread carrier kept one, and takes that change from a state without it. The results include those changes, while the structures are the first cell's. Any other charge takes the change of the nearest one that was repeated. Counting from the valence-band top, the first cell alone gave (0/−1) at 0.16 eV.", "At a charge of 0 the hole has a wide orbital made of the band's own states, so that hole's energy is counted from the valence-band top, and moves with it from r²SCAN to HSE06.", "At a charge of −1, it has 3 W at 2.03 Å, where S had 3 W at 2.41 Å, and lies 0.5 Å off the site. At a charge of 0, with one unpaired electron and 54% of the atoms' spin on one N and three W, it has 3 W at 2.02 Å, where S had 3 W at 2.41 Å, and lies 0.5 Å off the site.", "These further numbers aren't settled. At a charge of 0 the search for a trapped hole found one that is bound by 0.27 eV, but only 12% of it lies on its leading atom. The distortion that traps the hole costs 0.09 eV, so that its light would peak at 1.22 eV.", "N₂ is taken as no richer than at 1000 K and 1 bar, and all else is at 0 K.", "The level (0/−1) is probably shallow, since nearly all of its depth is the correction for the cell's size.", "The chemical potentials rest on energies at 0 K in r²SCAN+rVV10, by our DFT code, of the elements, the host and any competing phases, each relaxed within its symmetry and searched for lower magnetic states in small cells. Those phases were picked from lists of known and predicted crystals by earlier calculations and learned potentials' estimates, so one may have been missed. Unmeasured cells that seem to be only the host with a little of the guest weren't counted."], "on HSE06": ["Our DFT code then relaxed the perfect cell and two of the defect's structures in HSE06, on the same lattice but without dispersion forces. The perfect cell's atoms moved by up to 0.01 Å, which gained 0.04 eV, and the defect's structures were given the same moves beforehand. The valence-band top and the gap of 1.59 eV are HSE06's by our DFT code for the crystal's own cell, whose atoms were relaxed likewise, but on a k-mesh and with its symmetry kept. That widened the gap by 0.01 eV.", "A carrier is widely spread in the hybrid. In so small a cell such a hole's exchange with itself and the size correction tend to make its level too deep, and it may really be shallow.", "At each structure's end our DFT code searched for a lower electronic state, with the net spin free. The atoms were held in that search, so it can miss a state that is lower only once they have moved. For the states that count it found none more than 0.03 eV lower.", "With r²SCAN+rVV10, VASP also relaxed the states that are stable or nearly so in a larger supercell, of 114 atoms whose images lie 13.8 Å apart, and corrected them likewise. That changed their energies by +0.02 eV at 0 and −0.02 eV at −1. In that cell they and the perfect crystal were last relaxed with four k-points in place of one, which by itself changed their energies by up to 0.01 eV, except that a state with a trapped or a widely spread carrier kept one, and takes that change from a state without it. HSE06 wasn't run in that cell, and its energies at those charges are given the same changes. Any other charge takes the change of the nearest one that was repeated.", "As the Fermi level rises through the gap, the defect's charge goes from 0 to −1. (0/−1) lies 0.24 eV above the valence-band top and 1.35 eV below the conduction-band bottom. No positive state was found to be stable in the gap.", "Counting from the valence-band top, the study from r²SCAN+rVV10's energies, in HSE06's gap of 1.58 eV on r²SCAN's structure, has (0/−1) at 0.12 eV.", "At a charge of −1, it has 3 W at 2.03 Å, where S had 3 W at 2.40 Å, and lies 0.5 Å off the site. At a charge of 0, with one unpaired electron and 44% of the atoms' spin on one N and two W, it has 3 W at 2.02 Å, where S had 3 W at 2.40 Å, and lies 0.5 Å off the site.", "The defect's own relaxation in HSE06 gained 0.00 eV at 0 and 0.00 eV at −1. At a charge of 0 a carrier has a wide orbital, which in so small a cell gains up to 0.13 eV too much by exchange with itself, so it may be bound that much less.", "The following capture's numbers are only for information, and aren't settled, since a carrier has a wide orbital, which so small a cell confines. At a charge of 0 the defect can capture an electron from the conduction-band bottom, which frees 1.35 eV. The atoms then move, by 0.5 amu^½ Å in mass-weighted distance, and give 0.03 eV to phonons, so the emission peaks at 1.32 eV. They relax too little within the cell for the phonons' energy to be told from noise, but by a classical estimate the band is 0.08 eV wide at half its height at 300 K. As it came, that energy is 48 meV, for a Huang–Rhys factor of 0.5, which is only for information. The two states' parabolas cross 17.3 eV up, which is the classical barrier to capture without light. Any error in HSE06's gap passes into these energies."], "on DD-RSH-CAM": ["Our DFT code then relaxed the perfect cell and two of the defect's structures in DD-RSH-CAM, on the same lattice but without dispersion forces. The perfect cell's atoms moved by up to 0.01 Å, which gained 0.03 eV, and the defect's structures were given the same moves beforehand. The valence-band top and the gap of 1.62 eV are DD-RSH-CAM's by our DFT code for the crystal's own cell, whose atoms were relaxed likewise, but on a k-mesh and with its symmetry kept. That widened the gap by 0.01 eV. DD-RSH-CAM's share of exact exchange falls from 100% at short range to 9% at long range, which is the inverse of the crystal's electronic permittivity, and is half way between at 0.3 Å. Where a band edge is made of d levels whose shell isn't full, DD-RSH-CAM's gap can be far too wide: by 1 to 3 eV in the monoxides from MnO to NiO (Liu et al., 2020, J. Phys.: Condens. Matter 32, 015502). In our tests it is 0.7 eV too wide in TiO₂, whose shell is empty, and in LiCoO₂, whose cobalt has no moment, it is 6.5 eV where HSE06 gives 4.2.", "A carrier is widely spread in the hybrid. In so small a cell such a hole's exchange with itself and the size correction tend to make its level too deep, and it may really be shallow.", "At each structure's end our DFT code searched for a lower electronic state, with the net spin free. The atoms were held in that search, so it can miss a state that is lower only once they have moved. For the states that count it found none more than 0.03 eV lower.", "With r²SCAN+rVV10, VASP also relaxed the states that are stable or nearly so in a larger supercell, of 114 atoms whose images lie 13.8 Å apart, and corrected them likewise. That changed their energies by +0.02 eV at 0 and −0.02 eV at −1. In that cell they and the perfect crystal were last relaxed with four k-points in place of one, which by itself changed their energies by up to 0.01 eV, except that a state with a trapped or a widely spread carrier kept one, and takes that change from a state without it. DD-RSH-CAM wasn't run in that cell, and its energies at those charges are given the same changes. Any other charge takes the change of the nearest one that was repeated.", "As the Fermi level rises through the gap, the defect's charge goes from 0 to −1. (0/−1) lies 0.31 eV above the valence-band top and 1.31 eV below the conduction-band bottom. No positive state was found to be stable in the gap.", "Counting from the valence-band top, the study from r²SCAN+rVV10's energies, in HSE06's gap of 1.6 eV, has (0/−1) at 0.12 eV. That puts (0/−1) 1.46 eV below HSE06's conduction-band bottom.", "At a charge of −1, it has 3 W at 2.02 Å, where S had 3 W at 2.40 Å, and lies 0.5 Å off the site. At a charge of 0, with one unpaired electron and 47% of the atoms' spin on one N and two W, it has 3 W at 2.01 Å, where S had 3 W at 2.40 Å, and lies 0.5 Å off the site.", "The defect's own relaxation in DD-RSH-CAM gained 0.01 eV at 0 and 0.01 eV at −1. At a charge of 0 a carrier has a wide orbital, which in so small a cell gains up to 0.18 eV too much by exchange with itself, so it may be bound that much less.", "The following capture's numbers are only for information, and aren't settled, since a carrier has a wide orbital, which so small a cell confines. At a charge of 0 the defect can capture an electron from the conduction-band bottom, which frees 1.31 eV. The atoms then move, by 0.5 amu^½ Å in mass-weighted distance, and give 0.02 eV to phonons, so the emission peaks at 1.29 eV. They relax too little within the cell for the phonons' energy to be told from noise, but by a classical estimate the band is 0.08 eV wide at half its height at 300 K. As it came, that energy is 53 meV, for a Huang–Rhys factor of 0.4, which is only for information. The two states' parabolas cross 19.8 eV up, which is the classical barrier to capture without light. Any error in DD-RSH-CAM's gap passes into these energies."]}, "run_times": ["HSE06 single point, with a search for lower states, in our DFT code, 2 runs (54 atoms): 14 to 21 s each on one H200.", "HSE06 relaxation, with a search for lower states, in our DFT code, 3 runs (54 atoms): 13 to 31 s each on one H200.", "HSE06 band edges of the host in our DFT code, 2 runs (6 atoms): 16 s each on 16 vCPUs (Intel Xeon).", "HSE06 relaxation of the host's own cell in our DFT code (6 atoms): 15 s on 8 vCPUs (AMD EPYC).", "DD-RSH-CAM single point, with a search for lower states, in our DFT code, 2 runs (54 atoms): 21 to 37 s each on one H200.", "DD-RSH-CAM relaxation, with a search for lower states, in our DFT code, 3 runs (54 atoms): 24 to 47 s each on one H200.", "DD-RSH-CAM band edges of the host in our DFT code, 2 runs (6 atoms): 20 to 51 s each on 16 vCPUs (Intel Xeon).", "DD-RSH-CAM relaxation of the host's own cell in our DFT code (6 atoms): 13 s on 8 vCPUs (AMD EPYC).", "HSE06 single point of a reference in our DFT code, 2 runs (2 to 32 atoms): 8 to 83 s each on 8 vCPUs (AMD EPYC).", "r²SCAN+rVV10 single point, with a search for lower states, in our DFT code, 3 runs (54 atoms): 37 to 77 s each on 8 vCPUs (AMD EPYC).", "r²SCAN+rVV10 single point of a reference in our DFT code, 2 runs (2 to 32 atoms): 3 to 7 s each on 8 vCPUs (AMD EPYC)."]}